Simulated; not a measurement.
{"material": "amorphous SiO₂/largely crystalline HfO₂ with an oxide layer of 75% Dy and 25% Ti", "family": "dipole layers between amorphous silica and largely crystalline hafnia", "design": {"dopant": "Dy", "codopant": "Ti", "share": 25}, "added_cations_1e14_per_cm2": {"Dy": 5.44, "Ti": 1.81}, "method": "Learned potentials made this structure. NEP89 quenched the two films, and PET-MAD relaxed them, and then, with every mass set to 25 u, melted the middle of the stack at 5000 K, held it at 3200 K for 4.5 ps, cooled it to 1400 K in 9 ps and then to 100 K, and relaxed it. r²SCAN in our DFT code at 500 eV (PAW, Γ point, dipole correction) then relaxed it for up to 12 steps, towards 0.12 eV/Å. Atoms tagged 0 stayed where the potentials put them, and those tagged 2 moved as one body. The undoped stacks' and crystalline oxides' values were calculated beforehand in our DFT code, with the same PAW files. A threshold shift is the vacuum step of a blank, which is the same stack with a layer of HfO₂, less this stack's. The learned potential is poor for open 4f shells, so it melted Y in place of Dy, and only the DFT relaxation tells the two apart. There Dy is trivalent, with its 4f electrons held in the core, so their levels are left out of the gap.", "check_against_measurements": "This method missed its check: for six elements, differences between mean shifts were 0.32 V off, where 0.25 was allowed and predicting no change gives 0.44. That supports a large change's direction, and not its size. The other quantities are unchecked. Measured with Dy alone, in other stacks: about −0.25 V from a 1 nm cap, of which an unknown share reached the interface (Van Elshocht et al., Journal of Vacuum Science and Technology B 27, 209, 2009). Measured with Ti alone, in other stacks: about +0.25 V for 1 nm of its oxide (Maeng et al., Applied Physics Letters 96, 082905, 2010).", "limits": "There is no silicon channel, gate metal or fixed charge, and the layer was put at the interface by hand. The potentials have no explicit long-range electrostatics. PET-MAD's energies favour large dipoles more than r²SCAN's do, so it probably exaggerates differences between layers. The slab's free faces can set its gap. The melt's height is fixed by an assumed volume for each oxide, which the added thickness mostly repeats.", "note": "This is one small glass. Its step scatters from glass to glass by 0.6 to 1.2 V, depending on the layer, so only the mean of many is a prediction. A state's shares are as our DFT code divides it among the atoms, and another division would give other shares.", "caution": "Some of these results are doubtful; see the notes after them.", "zero_of_the_shifts": "The blank only adds HfO₂ to HfO₂, which should shift nothing, yet its vacuum step lies 0.26 ± 0.05 V from that of the stack with no layer, for an unknown cause. So the zero of these shifts is unsure by about that much, and those from the blank were mostly more negative than the measured ones. This layer's mean shift is negative from the blank and positive from the stack with no layer, so the calculation doesn't show which way it moves a threshold.", "threshold_shift_of_all_cells_V": {"mean": -0.188, "standard_error": 0.069, "cells": 127, "mean_from_the_stack_with_no_layer": 0.077}, "r2SCAN": {"vacuum_step_hafnia_less_silica_eV": -1.527, "slab_gap_eV": 3.474, "highest_filled_state_shares": {"Si": 0.0, "O": 0.96, "Hf": 0.04, "Dy": 0.0, "Ti": 0.0}, "lowest_empty_state_shares": {"Si": 0.02, "O": 0.22, "Hf": 0.04, "Dy": 0.0, "Ti": 0.72}, "threshold_shift_V": -0.494, "largest_force_left_eV_per_angstrom": 0.111, "dopants": {"Dy": {"effective_coordination_number": 5.16, "oxygen_bond_angstrom": 2.263, "share_of_its_oxygens_on_Si": 0.57, "share_of_its_oxygens_on_Hf": 0.61}, "Ti": {"effective_coordination_number": 3.95, "oxygen_bond_angstrom": 1.839, "share_of_its_oxygens_on_Si": 0.75, "share_of_its_oxygens_on_Hf": 0.12}}, "Si_O_Si_bridges": 37, "oxygens_on_one_Si": 22, "O_O_bonds": 0}, "structure_from_the_learned_potentials": {"cell_angstrom": [10.5, 10.5, 29.0], "elements": "Si O O Si O O Si O O O O O O O O O O O Si Si O Si O O O O Si Si O O Si O O Si Si O Si O Si Si O O O O Si Si O O O O O O O Si Si O O O Si Si Si O O Si O O O Si O O O Si O Hf Hf O Hf O O O Hf O O Hf O O O O O O Hf Hf Hf O O O O Hf O Hf Hf O O Hf Hf O O Hf O Hf Hf O Hf O Hf O Hf O O O O O Hf O O Hf O O O Hf O O O O O O O O O O O Hf O Hf O O O O O O O O O O O O Dy Dy Dy Ti O Dy Dy Dy Ti", "tags": "110110010111001001101111011001000100010100000111100100100011011010001010111222122112212221121211222211121221122221121111221122121121211221221112111111111111111111111", "positions_angstrom": [[5.246, 9.602, 10.979], [0.371, 1.816, 13.31], [6.627, 9.704, 5.454], [9.722, 2.517, 12.338], [10.033, 7.442, 12.2], [6.718, 4.893, 7.648], [4.509, 2.993, 8.361], [5.892, 2.868, 9.155], [7.6, 8.615, 7.745], [9.407, 3.946, 13.062], [3.544, 6.766, 9.815], [6.483, 9.483, 9.964], [5.556, 5.339, 5.31], [1.045, 4.351, 5.971], [4.002, 9.926, 9.989], [8.348, 3.036, 8.311], [1.243, 9.675, 5.585], [7.42, 4.52, 10.334], [0.839, 8.368, 11.952], [0.204, 8.68, 6.361], [4.92, 8.389, 11.932], [4.903, 1.524, 12.964], [1.12, 9.495, 13.082], [0.855, 8.974, 10.484], [4.457, 6.346, 7.43], [2.213, 3.913, 13.663], [3.148, 6.339, 11.31], [7.862, 9.688, 6.53], [9.864, 2.401, 6.274], [10.192, 2.673, 10.791], [4.021, 10.445, 8.47], [7.293, 3.114, 5.862], [2.915, 6.08, 5.337], [0.917, 2.31, 9.768], [3.371, 5.82, 8.493], [4.822, 3.277, 6.781], [7.117, 3.914, 8.891], [0.747, 0.77, 9.292], [1.555, 5.878, 6.227], [8.432, 7.541, 11.794], [3.652, 4.265, 8.91], [3.831, 10.454, 5.35], [1.917, 5.953, 7.808], [3.85, 1.557, 8.56], [6.113, 4.17, 6.309], [8.916, 0.821, 15.95], [8.233, 7.508, 10.168], [7.999, 9.042, 12.248], [5.629, 0.407, 11.966], [1.891, 1.73, 6.203], [5.171, 9.845, 7.489], [8.815, 8.39, 16.868], [8.015, 0.734, 7.019], [0.844, 2.901, 6.707], [7.043, 5.346, 15.931], [9.223, 9.119, 5.852], [2.683, 10.059, 7.635], [0.941, 3.118, 8.321], [0.114, 9.801, 9.307], [7.822, 8.854, 9.342], [2.395, 0.167, 6.148], [4.169, 5.82, 12.464], [8.605, 2.335, 15.508], [8.362, 2.306, 6.84], [2.204, 2.454, 10.784], [4.749, 7.971, 5.431], [0.517, 7.113, 5.969], [4.431, 6.442, 5.816], [9.027, 9.928, 9.58], [0.293, 8.938, 7.968], [4.843, 3.019, 12.297], [5.069, 9.499, 5.89], [10.07, 0.379, 19.907], [3.911, 2.095, 19.429], [6.767, 8.762, 16.442], [3.584, 9.024, 21.87], [4.701, 7.276, 22.159], [6.066, 0.273, 23.631], [0.1, 3.225, 17.396], [3.582, 5.53, 21.871], [4.699, 0.275, 22.156], [2.023, 0.498, 15.519], [0.049, 5.865, 18.296], [7.365, 9.018, 23.26], [3.584, 2.027, 21.869], [0.072, 8.553, 18.706], [8.834, 5.522, 21.871], [6.11, 2.019, 21.673], [8.509, 0.269, 23.682], [6.727, 4.372, 14.675], [9.07, 9.851, 18.441], [2.116, 9.023, 23.264], [0.013, 7.205, 16.894], [3.26, 3.777, 23.683], [6.516, 9.182, 14.49], [4.846, 3.791, 19.904], [8.509, 3.767, 23.681], [4.699, 3.778, 22.157], [8.514, 7.271, 23.688], [7.361, 2.018, 23.258], [3.25, 0.077, 17.04], [3.329, 1.13, 13.164], [3.482, 9.025, 18.558], [2.114, 2.025, 23.259], [7.524, 0.056, 13.371], [0.818, 3.775, 23.633], [8.836, 9.018, 21.87], [1.683, 9.091, 19.713], [2.101, 7.325, 20.082], [9.953, 7.27, 22.162], [9.949, 3.77, 22.158], [0.865, 9.014, 21.68], [7.364, 5.52, 23.26], [7.179, 9.444, 18.834], [5.419, 8.965, 19.518], [3.265, 7.277, 23.69], [0.512, 2.088, 18.979], [3.571, 5.776, 18.157], [4.952, 7.161, 20.145], [7.746, 2.815, 18.121], [6.112, 9.017, 21.676], [6.072, 7.271, 23.633], [3.73, 7.395, 17.049], [2.216, 3.118, 19.403], [6.068, 3.774, 23.631], [2.113, 5.526, 23.263], [1.832, 8.04, 16.691], [0.86, 2.019, 21.675], [5.694, 7.564, 17.839], [8.887, 4.359, 18.438], [6.112, 5.52, 21.675], [2.136, 0.651, 18.742], [0.862, 5.519, 21.677], [10.08, 3.647, 19.971], [0.529, 5.96, 15.339], [3.26, 0.276, 23.682], [8.833, 2.018, 21.867], [6.841, 6.891, 15.539], [0.822, 7.27, 23.638], [0.818, 0.275, 23.632], [4.411, 1.688, 17.493], [5.638, 5.535, 19.08], [4.686, 0.313, 20.059], [9.95, 0.269, 22.158], [8.619, 5.139, 16.419], [7.503, 0.287, 16.647], [3.985, 6.801, 15.148], [8.266, 1.774, 12.391], [4.702, 9.418, 16.396], [2.206, 5.02, 11.171], [9.997, 0.623, 17.171], [7.576, 5.604, 19.211], [9.113, 10.459, 14.604], [5.94, 1.462, 14.21], [2.152, 7.381, 12.148], [6.034, 4.773, 17.097], [2.298, 6.049, 14.098], [6.478, 2.498, 16.426], [7.207, 4.141, 12.411], [1.668, 0.59, 13.77], [7.52, 6.428, 12.551], [10.169, 3.894, 15.243], [5.668, 7.267, 13.593], [1.776, 5.323, 19.534], [2.951, 3.582, 12.048]]}, "structure_after_r2SCAN": {"cell_angstrom": [10.5, 10.5, 29.0], "elements": "Si O O Si O O Si O O O O O O O O O O O Si Si O Si O O O O Si Si O O Si O O Si Si O Si O Si Si O O O O Si Si O O O O O O O Si Si O O O Si Si Si O O Si O O O Si O O O Si O Hf Hf O Hf O O O Hf O O Hf O O O O O O Hf Hf Hf O O O O Hf O Hf Hf O O Hf Hf O O Hf O Hf Hf O Hf O Hf O Hf O O O O O Hf O O Hf O O O Hf O O O O O O O O O O O Hf O Hf O O O O O O O O O O O O Dy Dy Dy Ti O Dy Dy Dy Ti", "tags": "110110010111001001101111011001000100010100000111100100100011011010001010111222122112212221121211222211121221122221121111221122121121211221221112111111111111111111111", "positions_angstrom": [[5.189, 9.45, 10.934], [0.212, 1.81, 13.255], [6.627, 9.704, 5.454], [9.572, 2.464, 12.258], [10.07, 7.303, 12.19], [6.718, 4.893, 7.648], [4.509, 2.993, 8.361], [5.887, 2.876, 9.165], [7.6, 8.615, 7.745], [9.21, 3.883, 12.981], [3.486, 6.784, 9.783], [6.466, 9.354, 9.975], [5.556, 5.339, 5.31], [1.045, 4.351, 5.971], [3.969, 9.875, 9.964], [8.348, 3.036, 8.311], [1.243, 9.675, 5.585], [7.418, 4.571, 10.297], [0.803, 8.345, 11.939], [0.204, 8.68, 6.361], [4.838, 8.186, 11.811], [4.784, 1.38, 12.896], [0.923, 9.479, 13.079], [0.804, 8.939, 10.472], [4.457, 6.346, 7.43], [2.259, 3.773, 13.549], [3.119, 6.398, 11.285], [7.862, 9.688, 6.53], [9.864, 2.401, 6.274], [10.111, 2.639, 10.74], [4.021, 10.445, 8.47], [7.293, 3.114, 5.862], [2.915, 6.08, 5.337], [0.872, 2.311, 9.754], [3.371, 5.82, 8.493], [4.822, 3.277, 6.781], [7.117, 3.914, 8.891], [0.744, 0.757, 9.308], [1.555, 5.878, 6.227], [8.45, 7.441, 11.772], [3.652, 4.265, 8.91], [3.831, 10.454, 5.35], [1.917, 5.953, 7.808], [3.85, 1.557, 8.56], [6.113, 4.17, 6.309], [8.649, 0.784, 15.874], [8.304, 7.461, 10.137], [8.075, 8.962, 12.218], [5.546, 0.235, 11.944], [1.891, 1.73, 6.203], [5.171, 9.845, 7.489], [8.53, 8.297, 16.679], [8.015, 0.734, 7.019], [0.844, 2.901, 6.707], [6.665, 5.206, 15.774], [9.223, 9.119, 5.852], [2.683, 10.059, 7.635], [0.941, 3.118, 8.321], [0.088, 9.797, 9.305], [7.835, 8.807, 9.343], [2.395, 0.167, 6.148], [4.18, 5.611, 12.245], [8.254, 2.268, 15.416], [8.362, 2.306, 6.84], [2.16, 2.539, 10.734], [4.749, 7.971, 5.431], [0.517, 7.113, 5.969], [4.431, 6.442, 5.816], [8.999, 9.93, 9.568], [0.293, 8.938, 7.968], [4.794, 2.853, 12.185], [5.069, 9.499, 5.89], [9.62, 0.269, 19.758], [3.522, 1.918, 19.26], [6.448, 8.645, 16.316], [3.164, 8.854, 21.667], [4.282, 7.106, 21.956], [5.647, 0.103, 23.428], [-0.234, 3.16, 17.275], [3.163, 5.359, 21.668], [4.28, 0.105, 21.953], [1.729, 0.508, 15.428], [-0.343, 5.798, 18.098], [6.945, 8.848, 23.057], [3.164, 1.857, 21.666], [-0.262, 8.472, 18.552], [8.415, 5.352, 21.668], [5.691, 1.849, 21.47], [8.089, 0.099, 23.478], [6.327, 4.459, 14.39], [8.7, 9.738, 18.276], [1.697, 8.853, 23.06], [-0.263, 7.189, 16.74], [2.84, 3.606, 23.48], [6.357, 9.04, 14.344], [4.441, 3.634, 19.702], [8.089, 3.597, 23.477], [4.279, 3.607, 21.954], [8.094, 7.1, 23.484], [6.942, 1.848, 23.054], [2.897, -0.127, 16.903], [3.235, 0.935, 13.1], [3.16, 8.829, 18.395], [1.694, 1.855, 23.056], [7.407, -0.063, 13.283], [0.398, 3.605, 23.43], [8.416, 8.848, 21.667], [1.377, 8.902, 19.564], [1.731, 7.124, 19.897], [9.533, 7.1, 21.959], [9.529, 3.6, 21.954], [0.445, 8.844, 21.476], [6.944, 5.349, 23.057], [6.806, 9.247, 18.604], [5.05, 8.784, 19.334], [2.846, 7.107, 23.486], [0.128, 1.923, 18.819], [3.16, 5.628, 17.926], [4.546, 6.988, 19.953], [7.394, 2.687, 18.026], [5.693, 8.846, 21.472], [5.652, 7.1, 23.43], [3.394, 7.231, 16.815], [1.839, 2.947, 19.218], [5.648, 3.603, 23.428], [1.694, 5.355, 23.06], [1.544, 8.085, 16.542], [0.441, 1.849, 21.472], [5.302, 7.384, 17.662], [8.504, 4.259, 18.29], [5.692, 5.35, 21.472], [1.779, 0.476, 18.609], [0.442, 5.349, 21.474], [9.705, 3.524, 19.792], [0.272, 5.866, 15.239], [2.84, 0.106, 23.478], [8.414, 1.848, 21.664], [6.519, 6.781, 15.502], [0.403, 7.1, 23.435], [0.398, 0.105, 23.429], [4.082, 1.486, 17.356], [5.221, 5.381, 18.884], [4.297, 0.125, 19.875], [9.53, 0.099, 21.954], [8.22, 4.944, 16.256], [7.262, 0.176, 16.566], [3.618, 6.658, 14.911], [8.128, 1.694, 12.289], [4.399, 9.29, 16.22], [2.016, 5.174, 11.309], [9.704, 0.59, 17.116], [7.16, 5.508, 18.991], [8.947, 10.423, 14.558], [5.794, 1.346, 14.162], [2.209, 7.492, 12.156], [5.646, 4.568, 16.891], [1.922, 5.886, 13.852], [6.104, 2.302, 16.368], [7.038, 4.039, 12.305], [1.523, 0.588, 13.675], [7.478, 6.371, 12.501], [9.829, 3.818, 15.192], [5.526, 7.032, 13.498], [1.349, 5.131, 19.306], [2.985, 3.665, 11.941]]}, "notes_on_the_results": {"known_limit": "Where our DFT code holds a lanthanide's 4f shell in the core, it uses pslibrary's PAW files with an added f projector. That projector was set by agreement with VASP, so a repeat in VASP isn't wholly independent. "}, "run_times": ["melt and quench of 2 cells with the learned potential PET-MAD, 64 runs (165 atoms): 1,990 to 5,839 s each on 4 vCPUs (AMD EPYC, Intel Xeon).", "r²SCAN relaxation in our DFT code, 128 runs (165 atoms): 114 to 1,464 s each on 16 vCPUs (AMD EPYC, Intel Xeon).", "HSE06 single point in our DFT code, 4 runs (165 atoms): 517 to 882 s each on 16 vCPUs (AMD EPYC)."]}